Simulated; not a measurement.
{"formula": "CaRu2GeN", "space_group": "Cmcm", "property": "optical response and colour of a metal", "method": {"name": "r²SCAN", "program": "dft", "known_error": "In our tests on 21 metals, its reflectance near 633 nm missed the measured one by 4 percentage points in the median, but by 19 to 28 in copper, TiN and AuAl₂, and in an earlier test by 38 in VN."}, "notes": ["The spectrum is that of independent particles, without local fields or spin–orbit coupling. The free electrons' damping isn't calculated, but taken as 0.1 eV. The transitions between bands are smeared by 0.1 eV, and their lifetimes, which would smooth peaks and dips, are left out.", "A reflectance is a flat surface's at normal incidence, and the colour is that of its mirror reflection in daylight. They and ε are means over polarisations. The film is free-standing and has that mean ε, and the sunlight is AM1.5G. The sphere is far smaller than the wavelength, and a value for a range is a mean over photon energy. The dip is the lowest clear local minimum from 390 to 750 nm, and its place is only rough.", "The lowest plasmon is taken as the first energy at which ε₁ rises through zero with an ε₂ under 2, or under 5 if that zero is sharp. The strongest peak of energy loss can lie far higher. Over 8 eV ε₁ often grazes zero, so the plasmon can be many eV wide, and another zero could have counted. Its energy hasn't been tested against measurement."], "structure": {"cell": {"a": 3.788, "b": 11.19, "c": 7.279}, "sites": [["Ca", "4c", 0, 0.4571, 0.25], ["Ru", "8f", 0, 0.1604, 0.0516], ["Ge", "4c", 0, 0.7323, 0.25], ["N", "4a", 0, 0, 0]], "relaxed_in": "r²SCAN", "starting_structure": "a calculated one, made by putting other elements into a structure from the Materials Project or the Crystallography Open Database and relaxing it with the learned potential PET-OMat"}, "values": {"unscreened_plasma_energy_of_free_electrons_eV": 3.6, "least_unscreened_plasma_energy_over_polarisations_eV": 3.28, "polarisation_of_plasmon_and_onset": "along b", "lowest_plasmon_eV": 17.84, "interband_onset_eV": null, "reflectance_percent": {"450 nm": 50, "550 nm": 54, "633 nm": 54, "650 nm": 54}, "permittivity_at_633_nm": {"ε1": 3.6, "ε2": 25}, "dip_in_reflectance": {"wavelength_nm": 470, "reflectance_percent": 50}, "interband_ε2": {"0.5 eV": 53, "0.75 eV": 35, "1 eV": 23, "1.25 eV": 19, "1.5 eV": 21, "2 eV": 25, "3 eV": 15, "5 eV": 5.5}, "colour_CIELAB": {"L*": 78, "a*": 0, "b*": 3, "C*": 3}, "sunlight_absorbed_by_an_opaque_piece_percent": 45, "daylight_through_a_10_nm_film_percent": 21, "width_of_hyperbolic_range_eV": 0.0, "absorption_of_a_small_sphere_in_water_um2_per_um3": {"400 to 700 nm": 14, "700 to 1350 nm": 5.8}, "mean_interband_ε2_from_800_to_2500_nm": 28}, "ground_state": {"method": "r²SCAN", "program": "dft", "energy_above_hull_meV_per_atom": 0, "magnetic_order": "none"}, "notes_on_the_results": {"notes": ["The free electrons' plasma energy is 3.60 eV (3.5 along a, 4.0 along b and 3.3 along c). The plasmon is given for light polarised along b, where the crystal conducts best. That polarisation's ε₁ first rises through zero at 1.08 eV, but with an ε₂ of 34 that is too damped to count as a plasmon. The lowest zero that is sharp, or has little loss, is the plasmon at 17.84 eV.", "Up to 8 eV, the mean ε₂ of the transitions between bands has a local peak of 25 at 2.0 eV. For light polarised along b, the ε₂ of the transitions between bands is already over 1 at 0.3 eV, the lowest energy that is looked at, so no onset is given. A clear window, in which it stays under 1 just above the plasmon, is looked for only where the plasmon lies under 5 eV.", "At 633 nm, by axis, ε is 2.1 + 16i along a, 5.8 + 38i along b and 2.8 + 21i along c. Depending on the polarisation, it reflects 48% along a, 62% along b and 52% along c, a contrast of 14 points.", "The absorption of a small sphere of it in water has no strong, clear peak between 0.5 and 5 eV, but rises to 73 μm² per μm³ by 5 eV. The sphere's plasmon needs ε₁ near −3.5 and a small ε₂.", "From 4.46 eV to 6.43 eV, ε₁ is negative for one polarisation and positive for another, and that is the widest of several such stretches. But to count as hyperbolic it has to be larger in size than ε₂ in both, and no such range is 0.05 eV wide. Within that stretch it comes nearest at 4.96 eV, where ε is 2.5 + 6.2i along a, −1.7 + 4.9i along b and −0.84 + 5.5i along c."]}, "run_times": {"this_property": ["r²SCAN single point with independent-particle optics (10 atoms, 400 k-points, 140 bands, k·p interpolation between the k-points): 2.5 min on 4 vCPUs (AMD EPYC)."]}}